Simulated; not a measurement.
{"formula": "Ta2W3Mo", "space_group": "Cmmm", "property": "electric field gradients and quadrupole couplings", "method": {"name": "r²SCAN", "program": "dft", "known_error": "In our tests on 74 crystals, 83 quadrupole couplings of various elements lay typically 10% from the measured ones, and within 25% four times in five, though small ones can be far off."}, "notes": ["Spin–orbit coupling is left out, which can move the gradients at and beside Ta and W. In our tests it moved some heavy elements' by next to nothing, and Bi's in Bi₂Se₃ by over half."], "caution": "Some of these results are doubtful; see the notes after them.", "values": {"sites": null}, "structure": {"cell": {"a": 4.524, "b": 13.571, "c": 6.42}, "sites": [["Ta", "2a", 0, 0, 0], ["Ta", "2d", 0, 0, 0.5], ["Ta", "4i", 0, 0.3331, 0], ["W", "4l", 0, 0.5, 0.253], ["W", "8n", 0, 0.168, 0.2547], ["Mo", "4j", 0, 0.3334, 0.5]], "relaxed_in": "r²SCAN", "starting_structure": "a calculated one from the Alexandria database"}, "ground_state": {"method": "r²SCAN", "program": "dft", "energy_above_hull_meV_per_atom": 40, "magnetic_order": "none"}, "notes_on_the_results": {"notes": ["The gradients are for atoms at rest. Vzz is the tensor's principal value of largest size, in 10²¹ V/m², and η its asymmetry. C_Q is the size of eQVzz/h, for ⁹⁵Mo, which has spin 5/2 and Q = −22 mb (Stone, IAEA, INDC(NDS)-0833, 2021). A site's number counts its element's sites in the structure's order. None is given as a value, since a gradient at Mo didn't settle.", "The gradient at Mo didn't settle, since its Vzz of about −0.97 changes by 0.34 on a coarser mesh of k-points.", "Vzz at other sites: Ta1 +0.28, Ta2 −3.98, Ta3 +4.68, W1 +0.29 (with η = 0.97, so of unsure sign), W2 +1.49. Vzz at Ta1 and W is unsure, since it changes much with the k-points.", "At another element's site that isn't called unsure, a coarser mesh of k-points may change the gradient by up to a quarter, or by 0.04 × 10²¹ V/m² where it is small."]}, "run_times": {"this_property": ["r²SCAN single point with electric field gradients (12 atoms, 960 k-points): 18 s on 16 vCPUs (AMD EPYC).", "r²SCAN single point with electric field gradients (12 atoms, 432 k-points): 24 s on 4 vCPUs (AMD EPYC).", "Together these used 6.4 vCPU-minutes."]}}